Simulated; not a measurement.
{"material": "AgTaO₃/BiScO₃ on NdScO₃(001)", "family": "junctions of perovskite oxides", "design": {"substrate": "NdScO3", "face": "001", "first": "AgTaO3", "second": "BiScO3"}, "junction": "AgTaO₃/BiScO₃ on NdScO₃(001)", "structure": "perovskite", "substrate": "NdScO₃", "face": "(001)", "method": {"program": "dft", "version": "0.2.0 for most permittivities and relaxations of superlattices", "settings": "PAW at 520 eV. Each layer is relaxed in r²SCAN as a strained bulk crystal. Its band edges are those of a dielectric-dependent hybrid, which is PBE0 with its share of exact exchange set once to the inverse of the layer's electronic permittivity in r²SCAN. r²SCAN adds the shifts from a finer k-mesh and from spin–orbit coupling. The potentials at the atoms of an r²SCAN superlattice line up the two layers, whose middles are held while the interfaces relax, and the barriers are the mean of its two interfaces'."}, "check_against_measurements": {"summary": "The barrier for holes was compared with five measured junctions (Schafranek et al., 2011; Treske et al., 2015; Baniecki et al., 2017; Kim et al., 2019; Hoffmann et al., 2026), which are too few for a verdict. Two of the five are photoemission values that their authors think 0.3 and 0.4 eV too small, and two more junctions were left out since laboratories disagree. Its mean error was 0.58 eV in a value, more than the measured values' mean size of 0.34 eV, and 0.43 eV in a change between two junctions, which beats predicting no change (0.73 eV) only through one of the five. Two barriers calculated as 1.1 eV were measured as 0.16 and 0.30 eV, and one calculated as −0.54 eV as 0.15 eV. HSE06, which hadn't been chosen beforehand, did better on the same five, with 0.37 eV in a value and 0.16 eV in a change. The barrier for electrons did worse than predicting no change, with a mean error of 1.2 eV on six junctions, whose values were derived from valence offsets and gaps, or from tunnelling fits that their authors call underestimates (Kim et al., 2017 and 2019; Cho et al., 2021). Alloys and the gaps are unchecked.", "properties": {"barrier for holes": {"bar": "missed, with too few cases, an error in a change of 0.43 eV, against a bar of 0.35 and 0.73 for predicting no change, and an error in a value of 0.58 eV, against a bar of 0.17", "least_change_taken_as_resolved": "0.75 eV"}}, "failed": {"barrier for electrons": "an error in a change of 0.83 eV, against a bar of 0.13 and 0.27 for predicting no change"}}, "warnings": "An alloy is one small ordered cell, the interfaces are undoped, and the atoms don't vibrate. Whether a layer could be grown, or would relax its strain, separate or take another structure, is untested. Each bulk layer keeps a centre of inversion, so a ferroelectric is calculated unpolarised. The superlattice's free planes can polarise. In five junctions with a titanate, barring their moves in the plane changed the r²SCAN line-up by up to 0.05 eV. Relaxed in the DFT code's r²SCAN, eleven alloys' lattice constants lay from 0.1% below to 0.8% above the interpolated ones, so an alloy's strains can be out by that much. Two B cations in equal amounts are in rock-salt order, whose gap may be far from a random alloy's. The layers share an AO plane at one interface and a BO₂ plane at the other, and the barriers are the mean of the two. Those planes leave no charge even where the cations' valences differ, so any electron gas is left out.", "definitions": "The barrier for electrons is the second layer's conduction edge less the first's, and that for holes is the first's valence edge less the second's. Of the four methods, the last is the result, and the only one that the check against measurements speaks of. The substrate only sets the lattice in the plane. Strain is positive under tension, against a lattice that in an alloy is interpolated linearly between calculated ones.", "barriers_from_the_first_layer_into_the_second_eV": {"r²SCAN": {"electrons": 1.008, "holes": 0.018}, "HSE06": {"electrons": 0.911, "holes": -0.291}, "dielectric-dependent hybrid": {"electrons": 0.883, "holes": -0.191}, "that hybrid with spin–orbit coupling": {"electrons": 0.378, "holes": -0.077}}, "calculated_alignment": "between straddling and staggered, as one barrier is under 0.1 eV", "layers": [{"material": "AgTaO₃", "is_an_ordered_model_of_an_alloy": false, "strains_along_the_cell_vectors_in_the_plane_percent": [2.32, 2.32], "principal_strains_in_the_plane_percent": [2.32, 2.32], "strain_along_the_growth_percent": -1.11, "mean_bonds_A": {"Ta–O": 2.006}, "mean_B_O_B_angles_degrees": {"in the plane": 166.7, "across the plane": 159.6}, "electronic_permittivity_r2scan": 5.94, "share_of_exact_exchange": 0.168, "orbitals_of_the_edges_r2scan": {"valence": {"O 2p": 0.621, "Ag 4d": 0.378}, "conduction": {"Ta 5d": 0.999}}, "gap_eV": {"r²SCAN": 2.225, "HSE06": 3.265, "dielectric-dependent hybrid": 3.296, "that hybrid with spin–orbit coupling": 3.193}, "structure_before_relaxing_A": {"symbols": ["O", "O", "O", "O", "O", "O", "O", "O", "O", "O", "O", "O", "Ta", "Ta", "Ta", "Ta", "Ag", "Ag", "Ag", "Ag"], "cell": [[5.683, 0.0, 0.0], [0.0, 5.683, 0.0], [0.0, 0.0, 7.746541]], "positions": [[1.278675, 1.562825, -0.193677], [4.120175, 1.278675, 0.193677], [1.562825, 4.404325, -0.193677], [4.404325, 4.120175, 0.193677], [0.28413, 0.0, 1.936635], [2.55737, 2.8415, 1.936635], [1.278675, 1.562825, 4.066947], [4.120175, 1.278675, 3.679594], [1.562825, 4.404325, 4.066947], [4.404325, 4.120175, 3.679594], [-0.28413, 0.0, 5.809906], [3.12563, 2.8415, 5.809906], [0.0, 0.0, 0.0], [2.8415, 2.8415, 0.0], [0.0, 0.0, 3.873271], [2.8415, 2.8415, 3.873271], [2.8415, 0.0, 1.936635], [0.0, 2.8415, 1.936635], [2.8415, 0.0, 5.809906], [0.0, 2.8415, 5.809906]]}, "structure_after_relaxing_A": {"symbols": ["O", "O", "O", "O", "O", "O", "O", "O", "O", "O", "O", "O", "Ta", "Ta", "Ta", "Ta", "Ag", "Ag", "Ag", "Ag"], "cell": [[5.683, 0.0, 0.0], [0.0, 5.683, 0.0], [0.0, 0.0, 7.766854]], "positions": [[1.421562, 1.419955, 7.531754], [4.263062, 1.421545, 0.2351], [1.419938, 4.261455, 7.531754], [4.261438, 4.263045, 0.2351], [0.350243, -0.000229, 1.941713], [2.491257, 2.841271, 1.941713], [1.421562, 1.419955, 4.118526], [4.263062, 1.421545, 3.648327], [1.419938, 4.261455, 4.118526], [4.261438, 4.263045, 3.648327], [5.332757, 0.000229, 5.82514], [3.191743, 2.841729, 5.82514], [0.0, -0.0, 0.0], [2.8415, 2.8415, 0.0], [0.0, -0.0, 3.883427], [2.8415, 2.8415, 3.883427], [2.863523, 0.000282, 1.941713], [-0.022023, 2.841782, 1.941713], [2.819477, -0.000282, 5.82514], [0.022023, 2.841218, 5.82514]]}}, {"material": "BiScO₃", "is_an_ordered_model_of_an_alloy": false, "strains_along_the_cell_vectors_in_the_plane_percent": [-0.25, -0.25], "principal_strains_in_the_plane_percent": [-0.25, -0.25], "strain_along_the_growth_percent": 0.04, "mean_bonds_A": {"Sc–O": 2.118}, "mean_B_O_B_angles_degrees": {"in the plane": 143.6, "across the plane": 143.1}, "electronic_permittivity_r2scan": 6.05, "share_of_exact_exchange": 0.165, "orbitals_of_the_edges_r2scan": {"valence": {"O 2p": 0.788, "Sc 4s": 0.006, "Sc 3d": 0.021, "Bi 6s": 0.157, "Bi 6p": 0.023}, "conduction": {"O 2s": 0.134, "O 2p": 0.117, "Sc 3s": 0.006, "Sc 4s": 0.014, "Sc 3d": 0.207, "Bi 6p": 0.522}}, "gap_eV": {"r²SCAN": 3.251, "HSE06": 3.885, "dielectric-dependent hybrid": 3.987, "that hybrid with spin–orbit coupling": 3.494}, "structure_before_relaxing_A": {"symbols": ["O", "O", "O", "O", "O", "O", "O", "O", "O", "O", "O", "O", "Sc", "Sc", "Sc", "Sc", "Bi", "Bi", "Bi", "Bi"], "cell": [[5.683, 0.0, 0.0], [0.0, 5.683, 0.0], [0.0, 0.0, 8.068903]], "positions": [[1.278675, 1.562825, -0.201717], [4.120175, 1.278675, 0.201717], [1.562825, 4.404325, -0.201717], [4.404325, 4.120175, 0.201717], [0.284158, 0.0, 2.017226], [2.557342, 2.8415, 2.017226], [1.278675, 1.562825, 4.236169], [4.120175, 1.278675, 3.832735], [1.562825, 4.404325, 4.236169], [4.404325, 4.120175, 3.832735], [-0.284158, 0.0, 6.051677], [3.125658, 2.8415, 6.051677], [0.0, 0.0, 0.0], [2.8415, 2.8415, 0.0], [0.0, 0.0, 4.034452], [2.8415, 2.8415, 4.034452], [2.8415, 0.0, 2.017226], [0.0, 2.8415, 2.017226], [2.8415, 0.0, 6.051677], [0.0, 2.8415, 6.051677]]}, "structure_after_relaxing_A": {"symbols": ["O", "O", "O", "O", "O", "O", "O", "O", "O", "O", "O", "O", "Sc", "Sc", "Sc", "Sc", "Bi", "Bi", "Bi", "Bi"], "cell": [[5.683, 0.0, 0.0], [0.0, 5.683, 0.0], [0.0, 0.0, 8.060085]], "positions": [[1.067645, 1.752166, 7.610305], [3.909145, 1.089334, 0.44978], [1.773855, 4.593666, 7.610305], [4.615355, 3.930834, 0.44978], [0.650126, 0.174707, 2.015021], [2.191374, 3.016207, 2.015021], [1.067645, 1.752166, 4.479822], [3.909145, 1.089334, 3.580263], [1.773855, 4.593666, 4.479822], [4.615355, 3.930834, 3.580263], [5.032874, -0.174707, 6.045063], [3.491626, 2.666793, 6.045063], [-0.0, 0.0, 0.0], [2.8415, 2.8415, 0.0], [0.0, 0.0, 4.030042], [2.8415, 2.8415, 4.030042], [2.886755, -0.201279, 2.015021], [-0.045255, 2.640221, 2.015021], [2.796245, 0.201279, 6.045063], [0.045255, 3.042779, 6.045063]]}}], "superlattice": {"thicknesses_A": {"AgTaO₃": 21.4, "BiScO₃": 26.2}, "atoms_held": [1, 3, 6, 8, 11, 14, 17, 20, 23, 26, 29, 31, 34, 36, 39, 42, 45, 48, 51, 53, 56, 59, 63, 66, 70, 73, 76, 79, 82, 85, 89, 92, 95, 98, 102, 105, 108, 111, 115, 118], "structure_before_relaxing_A": {"symbols": ["O", "O", "O", "O", "O", "O", "O", "O", "O", "O", "O", "O", "O", "O", "O", "O", "O", "O", "O", "O", "O", "O", "O", "O", "O", "O", "O", "O", "O", "O", "O", "O", "O", "Ta", "Ta", "Ta", "Ta", "Ta", "Ta", "Ta", "Ta", "Ta", "Ta", "Ta", "Ag", "Ag", "Ag", "Ag", "Ag", "Ag", "Ag", "Ag", "Ag", "Ag", "Ag", "O", "O", "O", "O", "O", "O", "O", "O", "O", "O", "O", "O", "O", "O", "O", "O", "O", "O", "O", "O", "O", "O", "O", "O", "O", "O", "O", "O", "O", "O", "O", "O", "O", "O", "O", "O", "O", "O", "O", "Sc", "Sc", "Sc", "Sc", "Sc", "Sc", "Sc", "Sc", "Sc", "Sc", "Sc", "Sc", "Sc", "Bi", "Bi", "Bi", "Bi", "Bi", "Bi", "Bi", "Bi", "Bi", "Bi", "Bi", "Bi", "Bi"], "cell": [[5.683, 0.0, 0.0], [0.0, 5.683, 0.0], [0.0, 0.0, 47.554125]], "positions": [[1.421562, 1.419955, 47.319025], [1.421562, 1.419955, 7.531754], [1.421562, 1.419955, 15.298608], [4.263062, 1.421545, 8.001954], [4.263062, 1.421545, 15.768808], [1.419938, 4.261455, 47.319025], [1.419938, 4.261455, 7.531754], [1.419938, 4.261455, 15.298608], [4.261438, 4.263045, 8.001954], [4.261438, 4.263045, 15.768808], [0.350243, 5.682771, 1.941713], [0.350243, 5.682771, 9.708567], [0.350243, 5.682771, 17.475421], [2.491257, 2.841271, 1.941713], [2.491257, 2.841271, 9.708567], [2.491257, 2.841271, 17.475421], [1.421562, 1.419955, 4.118526], [1.421562, 1.419955, 11.88538], [1.421562, 1.419955, 19.652234], [4.263062, 1.421545, 3.648327], [4.263062, 1.421545, 11.415181], [4.263062, 1.421545, 19.182035], [1.419938, 4.261455, 4.118526], [1.419938, 4.261455, 11.88538], [1.419938, 4.261455, 19.652234], [4.261438, 4.263045, 3.648327], [4.261438, 4.263045, 11.415181], [4.261438, 4.263045, 19.182035], [5.332757, 0.000229, 5.82514], [5.332757, 0.000229, 13.591994], [3.191743, 2.841729, 5.82514], [3.191743, 2.841729, 13.591994], [3.191743, 2.841729, 21.358848], [0.0, 0.0, 0.0], [0.0, 0.0, 7.766854], [0.0, 0.0, 15.533708], [2.8415, 2.8415, 7.766854], [2.8415, 2.8415, 15.533708], [0.0, 0.0, 3.883427], [0.0, 0.0, 11.650281], [0.0, 0.0, 19.417135], [2.8415, 2.8415, 3.883427], [2.8415, 2.8415, 11.650281], [2.8415, 2.8415, 19.417135], [2.863523, 0.000282, 1.941713], [2.863523, 0.000282, 9.708567], [2.863523, 0.000282, 17.475421], [5.660977, 2.841782, 1.941713], [5.660977, 2.841782, 9.708567], [5.660977, 2.841782, 17.475421], [2.819477, 5.682718, 5.82514], [2.819477, 5.682718, 13.591994], [0.022023, 2.841218, 5.82514], [0.022023, 2.841218, 13.591994], [0.022023, 2.841218, 21.358848], [1.067645, 1.752166, 22.92409], [1.067645, 1.752166, 30.984175], [1.067645, 1.752166, 39.04426], [3.909145, 1.089334, 23.82365], [3.909145, 1.089334, 31.883735], [3.909145, 1.089334, 39.94382], [3.909145, 1.089334, 0.44978], [1.773855, 4.593666, 22.92409], [1.773855, 4.593666, 30.984175], [1.773855, 4.593666, 39.04426], [4.615355, 3.930834, 23.82365], [4.615355, 3.930834, 31.883735], [4.615355, 3.930834, 39.94382], [4.615355, 3.930834, 0.44978], [0.650126, 0.174707, 25.388891], [0.650126, 0.174707, 33.448976], [0.650126, 0.174707, 41.509061], [2.191374, 3.016207, 25.388891], [2.191374, 3.016207, 33.448976], [2.191374, 3.016207, 41.509061], [1.067645, 1.752166, 27.853692], [1.067645, 1.752166, 35.913777], [1.067645, 1.752166, 43.973862], [3.909145, 1.089334, 26.954133], [3.909145, 1.089334, 35.014218], [3.909145, 1.089334, 43.074303], [1.773855, 4.593666, 27.853692], [1.773855, 4.593666, 35.913777], [1.773855, 4.593666, 43.973862], [4.615355, 3.930834, 26.954133], [4.615355, 3.930834, 35.014218], [4.615355, 3.930834, 43.074303], [5.032874, 5.508293, 21.358848], [5.032874, 5.508293, 29.418933], [5.032874, 5.508293, 37.479018], [5.032874, 5.508293, 45.539103], [3.491626, 2.666793, 29.418933], [3.491626, 2.666793, 37.479018], [3.491626, 2.666793, 45.539103], [0.0, 0.0, 23.37387], [0.0, 0.0, 31.433955], [0.0, 0.0, 39.49404], [2.8415, 2.8415, 23.37387], [2.8415, 2.8415, 31.433955], [2.8415, 2.8415, 39.49404], [2.8415, 2.8415, 0.0], [0.0, 0.0, 27.403912], [0.0, 0.0, 35.463997], [0.0, 0.0, 43.524082], [2.8415, 2.8415, 27.403912], [2.8415, 2.8415, 35.463997], [2.8415, 2.8415, 43.524082], [2.886755, 5.481721, 25.388891], [2.886755, 5.481721, 33.448976], [2.886755, 5.481721, 41.509061], [5.637745, 2.640221, 25.388891], [5.637745, 2.640221, 33.448976], [5.637745, 2.640221, 41.509061], [2.796245, 0.201279, 21.358848], [2.796245, 0.201279, 29.418933], [2.796245, 0.201279, 37.479018], [2.796245, 0.201279, 45.539103], [0.045255, 3.042779, 29.418933], [0.045255, 3.042779, 37.479018], [0.045255, 3.042779, 45.539103]]}, "structure_after_relaxing_A": {"symbols": ["O", "O", "O", "O", "O", "O", "O", "O", "O", "O", "O", "O", "O", "O", "O", "O", "O", "O", "O", "O", "O", "O", "O", "O", "O", "O", "O", "O", "O", "O", "O", "O", "O", "Ta", "Ta", "Ta", "Ta", "Ta", "Ta", "Ta", "Ta", "Ta", "Ta", "Ta", "Ag", "Ag", "Ag", "Ag", "Ag", "Ag", "Ag", "Ag", "Ag", "Ag", "Ag", "O", "O", "O", "O", "O", "O", "O", "O", "O", "O", "O", "O", "O", "O", "O", "O", "O", "O", "O", "O", "O", "O", "O", "O", "O", "O", "O", "O", "O", "O", "O", "O", "O", "O", "O", "O", "O", "O", "O", "Sc", "Sc", "Sc", "Sc", "Sc", "Sc", "Sc", "Sc", "Sc", "Sc", "Sc", "Sc", "Sc", "Bi", "Bi", "Bi", "Bi", "Bi", "Bi", "Bi", "Bi", "Bi", "Bi", "Bi", "Bi", "Bi"], "cell": [[5.683, 0.0, 0.0], [0.0, 5.683, 0.0], [0.0, 0.0, 47.554125]], "positions": [[1.174067, 1.458553, 47.061955], [1.421562, 1.419955, 7.531754], [1.494924, 1.335975, 15.2655], [4.263062, 1.421545, 8.001954], [4.3628, 1.508572, 15.767825], [1.607048, 4.445299, 47.038161], [1.419938, 4.261455, 7.531754], [1.343539, 4.175244, 15.288828], [4.261438, 4.263045, 8.001954], [4.15724, 4.345516, 15.77693], [0.41644, 5.684646, 1.931823], [0.350243, 5.682771, 9.708567], [0.368716, 5.62604, 17.459656], [2.442255, 2.917153, 2.003415], [2.491257, 2.841271, 9.708567], [2.464062, 2.726429, 17.455751], [1.527184, 1.307319, 4.139241], [1.421562, 1.419955, 11.88538], [1.362833, 1.416286, 19.715454], [4.347497, 1.460979, 3.618262], [4.263062, 1.421545, 11.415181], [4.203022, 1.311585, 19.163811], [1.345354, 4.175067, 4.173696], [1.419938, 4.261455, 11.88538], [1.508462, 4.296585, 19.641433], [4.237992, 4.305899, 3.646287], [4.261438, 4.263045, 11.415181], [4.297583, 4.181831, 19.078741], [5.325275, 0.035916, 5.824722], [5.332757, 0.000229, 13.591994], [3.199953, 2.869496, 5.830145], [3.191743, 2.841729, 13.591994], [3.268442, 2.713484, 21.284289], [-0.060489, -0.024524, 0.060898], [0.0, 0.0, 7.766854], [0.014574, 0.148469, 15.531719], [2.8415, 2.8415, 7.766854], [2.833989, 2.986889, 15.521651], [0.012781, -0.175765, 3.917767], [0.0, 0.0, 11.650281], [-0.03867, 0.102263, 19.409223], [2.864107, 2.65693, 3.865159], [2.8415, 2.8415, 11.650281], [2.847754, 2.992009, 19.371339], [2.850106, -0.13694, 1.969305], [2.863523, 0.000282, 9.708567], [2.837213, 0.083237, 17.424372], [5.721171, 2.728878, 1.973639], [5.660977, 2.841782, 9.708567], [5.676757, 2.906346, 17.442207], [2.822979, 5.616903, 5.850858], [2.819477, 5.682718, 13.591994], [0.016644, 2.78051, 5.845334], [0.022023, 2.841218, 13.591994], [-0.001738, 2.969662, 21.469947], [1.264618, 1.598703, 22.838202], [1.067645, 1.752166, 30.984175], [1.064286, 1.744426, 39.042195], [3.891593, 1.054447, 23.565477], [3.909145, 1.089334, 31.883735], [3.90466, 1.075307, 39.947459], [4.03662, 1.001758, 0.215334], [1.86709, 4.676195, 23.165391], [1.773855, 4.593666, 30.984175], [1.77431, 4.585335, 39.043373], [4.55159, 3.968707, 23.93734], [4.615355, 3.930834, 31.883735], [4.61923, 3.916066, 39.952026], [4.702021, 3.88391, 0.148331], [0.603486, 0.153374, 25.380277], [0.650126, 0.174707, 33.448976], [0.655045, 0.156754, 41.498699], [2.206468, 3.081752, 25.398427], [2.191374, 3.016207, 33.448976], [2.192032, 2.989278, 41.507842], [1.09368, 1.766011, 27.837477], [1.067645, 1.752166, 35.913777], [1.217986, 1.59023, 44.048276], [4.003213, 1.176151, 26.907929], [3.909145, 1.089334, 35.014218], [3.953273, 1.061687, 43.069332], [1.805243, 4.617216, 27.8405], [1.773855, 4.593666, 35.913777], [1.768429, 4.540124, 43.929967], [4.665686, 3.920208, 27.003589], [4.615355, 3.930834, 35.014218], [4.664545, 3.866674, 43.136119], [5.307828, 5.451914, 21.293936], [5.033801, 5.50407, 29.417432], [5.032874, 5.508293, 37.479018], [5.178552, 5.426527, 45.568798], [3.495448, 2.687453, 29.428392], [3.491626, 2.666793, 37.479018], [3.438614, 2.639326, 45.535732], [-0.000549, -0.050721, 23.345151], [0.0, 0.0, 31.433955], [-0.001434, -0.006978, 39.491359], [2.838056, 2.891456, 23.348077], [2.8415, 2.8415, 31.433955], [2.835931, 2.830567, 39.49725], [2.868702, 2.835545, 0.035842], [-0.009171, 0.02961, 27.393815], [0.0, 0.0, 35.463997], [0.017096, -0.024549, 43.517294], [2.861876, 2.83368, 27.418807], [2.8415, 2.8415, 35.463997], [2.838414, 2.804811, 43.536861], [2.791382, 5.40567, 25.291883], [2.886755, 5.481721, 33.448976], [2.876605, 5.469142, 41.523724], [5.602953, 2.662594, 25.464988], [5.637745, 2.640221, 33.448976], [5.628694, 2.628204, 41.499978], [2.729245, 0.403782, 21.612473], [2.787703, 0.190796, 29.423751], [2.796245, 0.201279, 37.479018], [2.648262, 0.220369, 45.510532], [0.041249, 3.058933, 29.409613], [0.045255, 3.042779, 37.479018], [-0.048613, 3.101426, 45.591867]]}}, "run_times": ["r²SCAN relaxation of a strained layer in the DFT code, 4 runs (20 atoms): 31 to 38 s each on 16 vCPUs (AMD EPYC).", "r²SCAN bands and permittivity of a strained layer in the DFT code, 2 runs (20 atoms): 78 to 118 s each on 16 vCPUs (AMD EPYC).", "r²SCAN, HSE06, dielectric-dependent hybrid and spin–orbit levels of a strained layer in the DFT code, 2 runs (20 atoms): 111 to 118 s each on 16 vCPUs (AMD EPYC).", "r²SCAN relaxation of the superlattice (120 atoms): 215 s on 16 vCPUs (AMD EPYC)."]}